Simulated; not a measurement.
{"formula": "MnSiS4", "space_group": "C2/m", "property": "magnetic ground state among collinear orders", "method": {"name": "r²SCAN+rVV10", "program": "dft", "known_error": "On insulators without a U in our tests, it told rightly whether a magnet has a net moment or is an antiferromagnet in 124 of 135, missed measured ordered moments by 0.4 μB on average, and gave an order to 9 of 22 that really have none. Its competing phases and elements may have used one too. Put on one zero, their energies agreed within 0.13 meV per atom in nine of ten, but about one magnetic run in fifty ended in another state."}, "notes": ["The moments are spins alone, and a site's is that within a sphere whose radius is about 0.4 of its atom's shortest bond.", "A label such as S1 counts that element's sites, in the structure's order.", "Without a U, the gap in r²SCAN+rVV10 of a compound with moments on an open d shell can be several times too narrow."], "caution": "Some of these results are doubtful; see the notes after them.", "structure": {"cell": {"a": 12.881, "b": 3.308, "c": 5.762, "beta": 116.46}, "sites": [["Mn", "2a", 0, 0, 0], ["Si", "2d", 0, 0.5, 0.5], ["S", "4i", 0.1133, 0, 0.4501], ["S", "4i", 0.3867, 0, 0.0608]], "relaxed_in": "r²SCAN+rVV10", "starting_structure": "a calculated one from the Alexandria database"}, "values": {"magnetic_order": "antiferromagnetic", "kind_of_order_is_decided_in_this_method": true, "net_moment_μB_per_formula_unit": 0.0, "site_moments_μB": {"Mn": [2.94, -2.94], "S1": [0.04, -0.04], "S2": [0.06, -0.06]}, "list_of_orders": [{"order": "the ground state's order (spins opposed in none of the Mn–Mn pairs at 3.30 Å, all at 5.77 Å, none at 6.61 Å and 2/3 at 6.65 Å)", "energy_meV_per_magnetic_atom": -11.4}, {"order": "spins opposed in none of the Mn–Mn pairs at 3.30 Å, none at 5.77 Å, none at 6.61 Å and 2/3 at 6.65 Å", "energy_meV_per_magnetic_atom": -0.2}, {"order": "parallel spins", "energy_meV_per_magnetic_atom": 0}, {"order": "spins opposed in half of the Mn–Mn pairs at 3.30 Å, none at 5.77 Å, all at 6.61 Å and 1/3 at 6.65 Å", "energy_meV_per_magnetic_atom": 4.7}, {"order": "spins opposed in all of the Mn–Mn pairs at 3.30 Å, all at 5.77 Å, none at 6.61 Å and 1/3 at 6.65 Å", "energy_meV_per_magnetic_atom": 16.4}]}, "ground_state": {"method": "r²SCAN+rVV10", "program": "dft", "energy_above_hull_meV_per_atom": 40}, "notes_on_the_results": {"notes": ["By their coarse meshes of k-points, the list's energies can be several meV off.", "Spins are parallel out to 3.31 Å, and opposed in all of the Mn–Mn pairs at 5.76 Å and in none at 6.62 Å. The spins form alternating (001) layers, 5.2 Å apart.", "This is the lowest state found from 13 collinear starts. The list's distances and energies, per Mn, are from rougher runs with fewer k-points, on the structure relaxed from parallel spins. With the two compared states relaxed and with the full k-points, this state lies 11.7 meV per Mn below parallel spins. The list leaves out further states, from +27 up."]}}